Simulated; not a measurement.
{"formula": "Ba2Zr7O16", "space_group": "R-3", "property": "point defect", "of": {"defect": "Ba on Zr's site", "site": ["Zr", "18f", 0.0021, 0.3689, 0.8837]}, "method": {"name": "r²SCAN supercell at one k-point, searched from several starting structures in PBEsol, relaxed in VASP, given its energies by single points in our DFT code, corrected for its size, and set against HSE06's band edges", "program": "VASP 6.6.1 for the supercells' structures, with our DFT code for their energies, our DFT code for the band edges and the permittivity, and pydefect 0.10.1 for the correction", "known_error": "This sort of defect wasn't checked systematically, but donors' levels deeper than 0.1 eV were 0.4 eV from measured ones on average, and anion vacancies' 0.6 eV, and localised holes were up to 0.8 eV too deep; formation energies were 0.5 eV off for Schottky and Frenkel pairs, nearly all in halides, and a like calculation of neutral oxygen vacancies was 0.8 eV off. All those tests but the oxygen vacancies' had VASP's energies for the supercells, and not our DFT code's. The cells weren't relaxed again in our DFT code, which would usually change the energies only slightly. A capture's relaxation and emission peak are more sensitive to that."}, "notes": ["The remaining notes are on the crystal's structure and ground state.", "The gap in r²SCAN is typically 20 to 30% too narrow, by our tests."], "caution": "Some of these results are doubtful; see the notes after them.", "values": {"host_band_gap_eV": 5.42, "stable_charges": [0, -1, -2], "further_charges_may_be_stable": true, "transition_levels": [{"charges": "0/-1", "above_valence_band_eV": 1.51, "below_conduction_band_eV": 3.91}, {"charges": "-1/-2", "above_valence_band_eV": 1.57, "below_conduction_band_eV": 3.85, "kind": "hole localised at the defect"}], "formation_energy_with_fermi_level_at_valence_band_top_eV": {"0": 4.82, "-1": 6.33, "-2": 7.91}, "formation_energy_with_fermi_level_in_mid_gap_eV": 2.48, "growth_for_these_energies": {"favours_the_defect": "most", "chemical_potentials_from_elements_at_0_K_eV": {"Ba": -5.65, "Zr": -9.03}, "in_equilibrium_with": ["the phases into which the crystal would decompose, in its place", "O₂ gas at 1000 K and 1 bar", "solid ZrO₂ from the Materials Project", "solid BaZrO₃ from the Materials Project"]}, "opposite_growth": {"chemical_potentials_from_elements_at_0_K_eV": {"Ba": -1.34, "Zr": -0.4}, "in_equilibrium_with": ["the phases into which the crystal would decompose, in its place", "solid ZrO₂ from the Materials Project", "solid BaZrO₃ from the Materials Project", "solid ZrO (structure by analogy)"], "adds_to_formation_energy_eV": 4.32}, "unpaired_electrons": {"0": 0, "-1": 1, "-2": 0}, "capture_of_a_carrier": {"charge_before": -1, "captures": "electron", "zero_phonon_line_eV": 3.85, "relaxation_energy_eV": 1.43, "mean_phonon_energy_meV": 56, "huang_rhys_factor": 25.5, "classical_barrier_to_nonradiative_capture_eV": 1.02, "emission_peak_if_radiative_eV": 2.42, "emission_width_at_300_K_eV": 0.75}}, "structure": {"cell": {"a": 6.479, "c": 27.197}, "sites": [["Ba", "6c", 0, 0, 0.3337], ["Zr", "3a", 0, 0, 0], ["Zr", "18f", 0.0021, 0.3689, 0.8837], ["O", "6c", 0, 0, 0.2342], ["O", "6c", 0, 0, 0.4315], ["O", "18f", 0.0054, 0.2693, 0.9551], ["O", "18f", 0.0132, 0.2889, 0.1374]], "relaxed_in": "r²SCAN", "starting_structure": "a calculated one from the Materials Project"}, "ground_state": {"method": "r²SCAN", "program": "our DFT code", "energy_above_hull_meV_per_atom": 34, "magnetic_order": "none"}, "notes_on_the_results": {"notes": ["Charges from +2 to −2 were calculated, in a supercell of 75 atoms whose images lie 9.8 Å apart. There, at one mean-value k-point, away from Γ, VASP relaxed 20 defect structures with PBEsol, and then, with r²SCAN, the best at each charge that the defect held. A relaxation stops, often at its first step in the second functional, once it is predicted to gain under 4 meV more in the first or 8 meV in the second, and that gain is counted. One that runs out of steps may have up to 50 meV left. The size correction (after Kumagai and Oba) uses a static permittivity of 21 to 24 by axis. Of two sites it is on the one that is lowest at a charge of −2, by 0.65 eV in PBEsol. Its other charges were started only there, and on another site its levels may differ.", "Aligned by the mean electrostatic potential, HSE06's valence-band top lies 0.71 eV below r²SCAN's, and its conduction-band bottom 0.41 eV above r²SCAN's, whose gap is 4.30 eV with the supercell's settings. Unless it is said below, a deep level stays put while those edges move, so its depth changes by that edge's shift.", "The formation energies and levels are from single points in our DFT code with r²SCAN, at the same k-point, on the structures that VASP relaxed: the perfect cell's and the defect's at charges of +2, +1, 0, −1 and −2, and also as the trapped hole distorts it. The elements' energies are our DFT code's too, as the chemical potentials are. The structures, the spins, the orbitals that decide which states count and the relaxation that follows a capture are VASP's. So are r²SCAN's own gap and band edges above, and the energy by which the perfect crystal traps a carrier, which therefore compares only roughly with the energies here.", "At the level (−1/−2) the hole is localised on a pair of O that were 2.46 Å apart. Its energy is taken from the orbital that it empties, in the distorted cell with that orbital filled, since r²SCAN would spread it out, and moves with the valence-band top from r²SCAN to HSE06.", "At a charge of −2, it has 7 O at 2.42 to 2.75 Å, where Zr had 7 O at 2.05 to 2.34 Å, and lies 0.3 Å off the site. At a charge of 0, it has 6 O at 2.41 to 2.63 Å, where Zr had 7 O at 2.05 to 2.34 Å (of which 1 O is now 2.94 Å away), and one O atom has moved 1.2 Å away from the defect's site, and two O have formed a bond of 1.51 Å. At a charge of +1, with one unpaired electron and 79% of the atoms' spin on two O, it has 6 O at 2.41 to 2.62 Å, where Zr had 7 O at 2.05 to 2.34 Å (of which 1 O is now 2.99 Å away), and lies 0.3 Å off the site, and one O atom has moved 1.2 Å away from the defect's site, and two O have formed a bond of 1.49 Å. At a charge of +2, it has 8 O at 2.46 to 2.80 Å, where Zr had 7 O at 2.05 to 2.34 Å, and one O atom has moved 2.5 Å off its site, and two O have formed a bond of 1.49 Å. At a charge of −1 the defect has the localised hole. It is shared by two O, which close from 2.46 to 2.21 Å and hold 55% and 28% of its orbital.", "These energies put the crystal 34 meV per atom above its competing phases of other formulas, so it is taken as level with them, which narrows the chemical potentials' range or fixes them.", "At a charge of −1 the defect can capture an electron from the conduction-band bottom, which frees 3.85 eV. The atoms then move, by 4.3 amu^½ Å in mass-weighted distance, and give 1.43 eV to phonons, so the emission peaks at 2.42 eV. Of that relaxation, 0.37 eV is the correction for the cell's size, mostly for the ions' polarisation beyond it. The motion and its forces are only those within the cell. By the forces that set off that motion, the phonons' mean energy is 56 meV, and so the Huang–Rhys factor is 25. That makes the band 0.67 eV wide at half its height in the cold, and 0.75 eV at 300 K. The two states' parabolas cross 1.0 eV up, which is the classical barrier to capture without light. Any error in HSE06's gap passes into these energies. Stiff modes rule the phonons' mean energy, so the Huang–Rhys factor is a lower bound. The electron is taken from its band's edge, though by this method it first traps itself in this crystal, by perhaps 0.23 eV, which would lower the zero-phonon line by as much. In our tests in GaN, this method's emission peaks were 0.15 to 0.9 eV too low.", "At a charge of +1, but for the move of the valence-band top to HSE06's, holes are bound hardly more deeply than in the perfect crystal, if at all, and may lie on the host. So that charge isn't counted. By this method a hole also traps itself in the perfect crystal, by 0.58 eV, so no more than the rest of its depth binds it to the defect. Whether a charge more positive than 0 is stable isn't known, since that turns on an energy that this method can't give.", "These numbers aren't settled, and are only for information. With the Fermi level at the valence-band top, the formation energy came out at 3.36 eV at a charge of +2 and 3.79 eV at +1. Counted from the valence-band top, the runs put the level (+2/+1) at 0.43 eV and the level (+1/0) at 1.03 eV.", "O₂ is taken as no richer than at 1000 K and 1 bar, and all else is at 0 K. With the Fermi level less than 1.47 eV below the conduction-band bottom its energy is below zero, so it would form until it had pushed the Fermi level back.", "The charge −1 is stable by only 0.03 eV, which is within this method's error, so it may not be stable at all. This Ba has no valence electron left to give once the defect's charge is −2, so at 0 and +2 the further holes are on the host's atoms. Only the nearest neighbours are listed, so longer bonds may be left out. HSE06 often makes so wide a gap too narrow, by a few tenths of an eV or, in the widest, by over 2 eV, so levels may lie further from one edge or both than is given, and one just inside the true gap may be missed. The edges' error also passes into the formation energies of charged states, and of those with a shallow or localised carrier."]}, "run_times": {"this_property": ["Our DFT code, r²SCAN single point (25 atoms, 32 k-points): 13 s on 4 vCPUs (Intel Xeon Platinum 8259CL).", "Our DFT code, HSE06 single point with band energies (25 atoms, 25 k-points, bands at 4 k-points): 82 s on 16 vCPUs (AMD EPYC).", "Our DFT code, r²SCAN single point with band energies (25 atoms, 81 k-points, bands at 4 k-points): 16 s on 4 vCPUs (AMD EPYC).", "Our DFT code, r²SCAN DFPT Γ-point phonons, permittivity and Born charges with their ground state (25 atoms, 32 k-points, further k-points of its own for the field's response): 55 s on 16 vCPUs (Intel Xeon).", "pydefect, finite-size charge corrections, 26 runs: 1 to 3 s each on 4 vCPUs, summing to 65 s.", "Our DFT code, r²SCAN single point, 7 runs (75 atoms, 1 k-point): from 22 s to 2.6 min (spin-polarised, charged cell) on 4 vCPUs (Intel Xeon), summing to 10 min.", "Our DFT code, r²SCAN single point with band energies (25 atoms, 81 k-points, bands at 13 k-points): 45 s on 4 vCPUs (Intel Xeon).", "Its runs, timed or not, include those on the perfect crystal, and any on an element, but not those behind its hull of competing phases."]}}